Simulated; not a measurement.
{"formula": "AgBr", "space_group": "Fm-3m", "property": "lattice thermal conductivity", "of": {"temperature_K": 600}, "method": {"name": "the phonons' Boltzmann equation with three-phonon, four-phonon and isotope scattering, and wave-like tunnelling between branches, on forces from r²SCAN", "program": "The DFT code, phono3py 4.13 and FourPhonon 1.3, with our own scripts for the force constants", "known_error": "In our tests near 300 K, some in PBEsol, crystals that were too anharmonic for this method or had imaginary modes came out at 0.3 to 4 times the measured value."}, "notes": ["Wavevectors q are in the reciprocal axes of the conventional cell.", "The remaining notes are on the crystal's structure and ground state.", "r²SCAN puts Cu's and Ag's filled d levels too high, so such a compound's gap is typically 1 to 2 eV too narrow, and can close."], "caution": "Some of these results are doubtful; see the notes after them.", "values": {"conductivity_W_per_m_K": null}, "structure": {"cell": {"a": 5.785}, "sites": [["Ag", "4a", 0, 0, 0], ["Br", "4b", 0.5, 0.5, 0.5]], "relaxed_in": "r²SCAN", "starting_structure": "a calculated one from the Materials Project"}, "measured": ["The measured thermal conductivity of the lattice is 1.1 W/(m K), at room temperature (quoted by Knoop, thesis, 2022).", "Defects scatter too, so a real sample's value tends to lie below a perfect crystal's."], "ground_state": {"method": "r²SCAN", "program": "dft", "energy_above_hull_meV_per_atom": 0, "magnetic_order": "none"}, "notes_on_the_results": {"notes": ["The conductivity isn't settled, since in displacements as large as thermal motion's at 600 K the cubic forces are 53.8% of the harmonic ones, and we trust force constants of the lattice at rest only up to 30%. The fitted force constants give no imaginary phonon.", "Its phonons' widths are on average 58.2% of their frequencies, counting none as over 100%, where we trust this perturbation theory only up to 8%. Without four-phonon scattering, whose calculated rates are unsure once they are so high, the mean width would be 36.9%. The solution itself came to 0.34 W/(m K), as a mean over directions. That and the figures below may be far off, and count as no values. In our tests, crystals that were too anharmonic mostly came out at 0.4 to 0.9 times their measured conductivities, but CuI at 4 times. The force constants were fitted to the forces in 72 randomly displaced supercells, with Born charges found by perturbation theory with r²SCAN.", "The heat capacity is 1.71 MJ/(m³ K). In displacements as large as classical thermal motion's, the cubic forces are 54% of the harmonic ones. The strongest bonds set that figure, which says little of a loosely held atom. Over all the modes, most of which carry little heat, the phonons' widths are on average 58.2% of their frequencies, and would be 36.9% without four-phonon scattering. Four-phonon collisions make 36% of the scattering of those that carry the heat.", "Half of the heat is carried by phonons below 39 cm⁻¹, and nine tenths below 87, in a spectrum that reaches 130. Half is carried by free paths of over 0.62 nm, in modes that hold 6.3% of the heat capacity. Half is carried by phonons that are faster than 1.5 km/s, and half by those that live longer than 0.41 ps. These medians follow whichever modes still carry the heat, so more scattering can raise them.", "By frequency, in steps of 10 cm⁻¹ from zero, the shares of the heat are 5, 16, 14, 16, 11, 9, 10, 5, 4 and 4%, with 5% above 100. By branch, counted from the lowest at each wavevector, they are 21, 27, 35, 7, 7 and 1%.", "These are the 8 modes with the largest shares of the heat on this mesh of 9,261 wavevectors, each with its number of equivalent wavevectors, its frequency, speed and lifetime, and their joint share: branch 3 at q = (1/21, 1/21, 1/21), ×8, 14 cm⁻¹, 2.9 km/s, 8.9 ps, 5.3%; branch 3 at q = (2/21, 2/21, 0), ×12, 23 cm⁻¹, 2.9 km/s, 2.6 ps, 1.8%; branch 3 at q = (1/7, 1/21, 1/21), ×24, 28 cm⁻¹, 3.0 km/s, 1.3 ps, 1.8%; branch 3 at q = (2/21, 0, 0), ×6, 17 cm⁻¹, 3.2 km/s, 3.0 ps, 1.5%; branch 1 at q = (2/21, 0, 0), ×6, 6 cm⁻¹, 1.1 km/s, 22 ps, 1.2%; branch 2 at q = (2/21, 0, 0), ×6, 6 cm⁻¹, 1.1 km/s, 22 ps, 1.2%; branch 3 at q = (1/7, 1/7, 1/21), ×24, 35 cm⁻¹, 2.7 km/s, 1.1 ps, 1.1%; branch 2 at q = (1/7, 1/21, 1/21), ×24, 12 cm⁻¹, 1.4 km/s, 3.3 ps, 1.0%. The modes nearest Γ also stand for the longer waves that the mesh misses, so their shares, and those of the lowest frequencies, depend on the mesh. The four-phonon rates are sampled at random, so the lifetime and share of a mode that is scattered mostly that way can be far off.", "It would be 34% higher without four-phonon scattering, the same with one isotope of each element, and the same by relaxation times, which treat every collision as resisting the flow. Tunnelling between modes gives 45% of it, or 0.16 W/(m K), which is left out of the shares of the heat above. Our own correction for the longest sound waves, which phono3py's mesh samples poorly, gives 3% of the conductivity. In grains of 100 nm, whose walls scatter every phonon, it is 0.34 W/(m K), or 100% as much. That includes 0.16 W/(m K) of tunnelling, which was calculated again with the walls' scattering added to the modes' widths. Of the heat in those grains, tunnelling aside, half is carried below 40 cm⁻¹ and nine tenths below 87, and the lowest three branches carry 84%. Tunnelling isn't calculated again for the mean values without four-phonon scattering and with one isotope of each element, but is held at 0.16 W/(m K).", "By the fitted force constants, the lowest optical mode at Γ is 83 cm⁻¹, with 57% of its kinetic energy on Br and 43% on Ag; and the lowest mode of the waves that double the cell, at X, is 30 cm⁻¹, moving the atoms mostly across the wavevector, with 75% of its kinetic energy on Ag and 25% on Br. Under 40 cm⁻¹ the fit can be off by tens of cm⁻¹, and can hide a weak instability. A mode can be low because its atoms are heavy, so these shares needn't show which atom is held most loosely.", "At 600 K its phonons are strongly damped. Heat then also shifts their frequencies, which is left out, and can change the value by a third or more.", "A separate calculation of its harmonic spectrum, by frozen waves, found no imaginary mode at its own wavevectors.", "The remaining notes are on the crystal's structure and ground state.", "The crystal's relaxation began in space group P2_1/m with 4 atoms in the primitive cell, and ended within 0.03 Å of the higher symmetry of space group Fm-3m."]}, "run_times": {"this_property": ["Drawing of randomly displaced supercells: 1 s on 4 vCPUs (Intel Xeon).", "r²SCAN single point, 62 runs: from 10 s (16 atoms, 12 k-points) to 28 s (28 atoms, 12 k-points) on 4 vCPUs (AMD EPYC), summing to 19 min.", "r²SCAN single point, 14 runs: from 8 s (32 atoms, 12 k-points) to 19 s (30 atoms, 3×3×3 k-mesh) on 16 vCPUs, summing to 2.8 min.", "r²SCAN DFPT permittivity and Born charges with their ground state (2 atoms, 6×6×6 k-mesh, further k-points of its own for the field's response): 8 s on 4 vCPUs (AMD EPYC).", "phono3py and FourPhonon, phonon Boltzmann transport with three-phonon scattering and randomly sampled four-phonon processes, after a fit of force constants to given forces (2 atoms, 9,261 three-phonon q-points): 95 s on 16 vCPUs (AMD EPYC).", "Together these used 2.5 vCPU-hours."]}}